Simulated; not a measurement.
{"formula": "ZnCoAl4O8", "space_group": "F-43m", "property": "phonon spectrum", "method": {"name": "harmonic phonons by finite displacements in r²SCAN+U", "program": "The DFT code for the forces and phonopy 4.13 for the interpolation, with our own scripts for the force constants and sums", "known_error": "In our tests of r²SCAN on magnetic insulators, mostly with a U, the highest optical frequency at Γ, without any longitudinal shift, was typically 1% from the measured one and at worst 35% (17 crystals), and the entropy, which lacks the spins' part, up to 22% too low (4)."}, "notes": ["The force constants are from frozen waves at 4 distinct wavevectors, on a superlattice that is at least 11 Å across.", "Its magnetic state has less symmetry than its space group, as has any distortion that comes with it, which can split modes, and where it makes two kinds of one named point, the softer is listed.", "The LO–TO splitting is from Born charges and ε∞ found by perturbation theory with PBEsol+U, on the crystal as relaxed in PBEsol+U, with a U of 3.32 eV on Co, so the longitudinal modes and the highest frequency are less sure than the rest.", "The optical frequencies at Γ are without the shift of the longitudinal modes.", "The sums over the modes are given whether or not the crystal survives to each temperature, and leave out anharmonicity, thermal expansion and the spins' part.", "An instability between the calculated wavevectors could be missed, as could a weak one to a uniform strain.", "The Debye temperature is that of a Debye spectrum with the same mean frequency, and can lie far from the usual one, which rests on the sound waves.", "The dispersion's lines are in the reciprocal axes of the conventional cell, and run from Γ up to the wave that doubles the primitive cell. A point with * is interpolated, which is least sure for the lowest branches, and can make a real mode imaginary. At ζ = 0 the longitudinal modes have their shift for that direction. The moments make some equivalent directions unlike. Each line is only one of those, and its indices don't say which.", "The remaining notes are on the crystal's structure and ground state.", "In our tests on oxides, the gap in r²SCAN with a U missed measured ones by 0.5 eV on average, and was about as often too wide as too narrow.", "r²SCAN+U can choose the wrong magnetic order, or give one to a crystal that really has none."], "structure": {"cell": {"a": 8.093}, "sites": [["Zn", "4a", 0, 0, 0], ["Co", "4c", 0.25, 0.25, 0.25], ["Al", "16e", 0.6249, 0.6249, 0.6249], ["O", "16e", 0.3896, 0.3896, 0.3896], ["O", "16e", 0.8608, 0.8608, 0.8608]], "relaxed_in": "r²SCAN+U (U = 2.3 eV on Co)", "starting_structure": "a calculated one, made by putting other elements into a structure from the Materials Project or the Crystallography Open Database and relaxing it with the learned potential PET-OMat"}, "values": {"has_imaginary_modes": false, "highest_frequency_cm-1": 814, "optical_frequencies_at_gamma_cm-1": [198, 198, 198, 231, 231, 231, 257, 257, 257, 357, 357, 357, 395, 395, 419, 419, 466, 466, 466, 481, 481, 481, 511, 511, 511, 551, 551, 551, 599, 600, 649, 649, 649, 658, 658, 658, 667, 767, 786], "highest_longitudinal_frequency_at_gamma_cm-1": 811, "frequencies_at_zone_boundary_cm-1": {"L": [122, 122, 159, 159, 188, 230, 234, 234, 247, 330, 330, 340, 346, 346, 397, 398, 407, 407, 442, 446, 446, 483, 483, 491, 491, 499, 499, 561, 561, 570, 571, 571, 578, 635, 635, 643, 643, 643, 715, 765, 788, 814], "X": [158, 158, 169, 169, 194, 218, 232, 232, 311, 321, 337, 340, 364, 364, 382, 382, 400, 403, 435, 435, 446, 446, 498, 498, 501, 503, 538, 538, 544, 548, 613, 613, 622, 622, 637, 637, 651, 657, 712, 721, 769, 787]}, "dispersion_cm-1": {"(ζ, 0, 0)": {"ζ = 0": [0, 0, 0, 198, 198, 198, 231, 231, 238, 257, 257, 257, 357, 357, 357, 395, 395, 419, 419, 466, 466, 466, 481, 481, 507, 511, 511, 537, 551, 551, 599, 600, 606, 649, 649, 658, 658, 658, 667, 767, 786, 811], "ζ = 1/2*": [106, 106, 158, 182, 182, 196, 238, 238, 256, 276, 287, 287, 346, 383, 383, 396, 397, 410, 454, 460, 460, 472, 472, 496, 496, 497, 522, 530, 570, 570, 584, 586, 611, 624, 628, 628, 665, 665, 705, 766, 784, 787], "ζ = 1": [158, 158, 169, 169, 194, 218, 232, 232, 311, 321, 337, 340, 364, 364, 382, 382, 400, 403, 435, 435, 446, 446, 498, 498, 501, 503, 538, 538, 544, 548, 613, 613, 622, 622, 637, 637, 651, 657, 712, 721, 769, 787]}, "(ζ, ζ, 0)": {"ζ = 0": [0, 0, 0, 198, 198, 198, 231, 231, 238, 257, 257, 257, 357, 357, 357, 395, 395, 419, 419, 466, 466, 466, 481, 481, 507, 511, 511, 537, 551, 551, 599, 600, 606, 649, 649, 658, 658, 658, 667, 767, 786, 811], "ζ = 1/2*": [108, 149, 173, 176, 186, 210, 235, 264, 268, 275, 286, 334, 347, 378, 384, 407, 411, 427, 442, 445, 447, 468, 477, 492, 501, 503, 507, 541, 557, 561, 573, 596, 601, 624, 625, 640, 643, 664, 718, 766, 787, 790], "ζ = 1": [158, 158, 169, 169, 194, 218, 232, 232, 311, 321, 337, 340, 364, 364, 382, 382, 400, 403, 435, 435, 446, 446, 498, 498, 501, 503, 538, 538, 544, 548, 613, 613, 622, 622, 637, 637, 651, 657, 712, 721, 769, 787]}, "(ζ, ζ, ζ)": {"ζ = 0": [0, 0, 0, 198, 198, 198, 231, 231, 238, 257, 257, 257, 357, 357, 357, 395, 395, 419, 419, 466, 466, 466, 481, 481, 507, 511, 511, 537, 551, 551, 599, 600, 606, 649, 649, 658, 658, 658, 667, 767, 786, 811], "ζ = 1/4*": [76, 76, 156, 183, 183, 201, 234, 234, 251, 265, 284, 284, 361, 361, 375, 401, 401, 429, 430, 457, 474, 477, 477, 485, 485, 509, 509, 548, 548, 551, 591, 591, 600, 628, 635, 635, 657, 657, 707, 765, 787, 812], "ζ = 1/2": [122, 122, 159, 159, 188, 230, 234, 234, 247, 330, 330, 340, 346, 346, 397, 398, 407, 407, 442, 446, 446, 483, 483, 491, 491, 499, 499, 561, 561, 570, 571, 571, 578, 635, 635, 643, 643, 643, 715, 765, 788, 814]}}, "density_of_states": {"bin_width_cm-1": 50, "percent_of_modes": [0, 1, 3, 9, 6, 6, 5, 7, 12, 10, 8, 9, 11, 4, 3, 6, 1]}, "mean_frequency_cm-1": 452, "mean_frequency_by_element_cm-1": {"Zn": 205, "Co": 233, "Al": 429, "O": 522}, "debye_temperature_of_the_mean_frequency_K": 867, "widest_gap_cm-1": 0, "zero_point_energy_meV_per_atom": 84.0, "vibrational_free_energy_meV_per_atom": {"50 K": 84, "100 K": 83, "200 K": 79, "298 K": 69, "600 K": 5, "1000 K": -133}, "vibrational_entropy_J_per_K_mol_atoms": {"50 K": 0.3, "100 K": 1.8, "200 K": 7.1, "298 K": 12.9, "600 K": 26.9, "1000 K": 38.8}, "isochoric_heat_capacity_J_per_K_mol_atoms": {"50 K": 0.9, "100 K": 4.2, "200 K": 11.8, "298 K": 16.8, "600 K": 22.4, "1000 K": 24.0}, "isochoric_specific_heat_at_298_K_J_per_g_K": 0.655, "mean_on_site_force_constant_N_per_m": {"Zn": 200, "Co": 234, "Al": 331, "O": 279}, "rms_displacement_along_one_axis_at_298_K_Å": {"Zn": 0.064, "Co": 0.062, "Al": 0.058, "O": 0.062}, "rms_displacement_along_one_axis_at_0_K_Å": {"Zn": 0.038, "Co": 0.038, "Al": 0.042, "O": 0.048}}, "ground_state": {"method": "r²SCAN+U", "program": "dft", "energy_above_hull_meV_per_atom": 1, "magnetic_order": "antiferromagnetic"}, "notes_on_the_results": {"notes": ["The zone's boundary is listed only where a wave doubles the cell. The softest mode there has 30% of its kinetic energy on O, 28% on Al, 25% on Zn and 16% on Co, and moves the atoms mostly across the wavevector.", "The spectrum has no gap wider than 6 cm⁻¹.", "The forces are those of its calculated antiferromagnetic order at 0 K."]}, "run_times": {"this_property": ["r²SCAN+U single point (28 atoms, 32 k-points, spin-polarised): 38 s on 4 vCPUs (AMD EPYC).", "r²SCAN+U single point, 59 runs (spin-polarised): from 12 s (28 atoms, 32 k-points) to 42 s (56 atoms, 16 k-points) on 16 vCPUs (AMD EPYC), summing to 26 min.", "PBEsol+U single point, 3 runs (28 atoms, spin-polarised): from 19 s (36 k-points) to 54 s (150 k-points) on 4 vCPUs (Intel Xeon), summing to 95 s.", "PBEsol+U search for the lowest filling of the orbitals (28 atoms, 8 k-points, spin-polarised, light settings): 24 s on 4 vCPUs (AMD EPYC 7R43).", "PBEsol+U relaxation (28 atoms, 36 k-points, spin-polarised, 5 steps): 25 s on 4 vCPUs (AMD EPYC).", "PBEsol+U single point with band energies, 3 runs (28 atoms, 150 k-points, spin-polarised): from 53 s (bands at 12 k-points) to 2.1 min (bands at 66 k-points) on 4 vCPUs, summing to 4.5 min.", "PBEsol+U DFPT permittivity and Born charges with their ground state (28 atoms, 36 k-points, 144-point k-mesh for the field's response in a reduced basis, spin-polarised): 95 s on 16 vCPUs (AMD EPYC).", "phonopy, phonon spectrum and thermal properties from given force constants (14 atoms): 6 s on 4 vCPUs (AMD EPYC).", "phonopy, phonon density of states from given force constants (14 atoms): 4 s on 4 vCPUs (AMD EPYC).", "phonopy, phonon dispersion from given force constants (14 atoms): 2 s on 4 vCPUs (AMD EPYC).", "Together these used 7.8 vCPU-hours."]}}